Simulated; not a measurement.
{"material": "Cu(001) on W-ended W₂B(001) (CuAl₂ structure)", "family": "metal films on borides", "design": {"metal": "Cu(001)", "substrate": "W2B(001):W"}, "interface": "Cu(001) on W-ended W₂B(001) (CuAl₂ structure)", "metal_structure": "fcc", "model": "A clean film on a clean face, at 0 K. It is strained to a common cell with at least six of its atoms to a layer, and never to a smaller one or a multiple of that, even where the two lattices match, so it usually meets the face at many different sites. The work of adhesion is the work to part them, or twice the metal's surface energy if that is less. The contact angle follows from it by the Young–Dupré equation.", "method": "r²SCAN+rVV10 with PAW at 450 eV, in the DFT code. The learned potential PET-MAD searched for the face's reconstruction and the film's placing, and DFT relaxed the lowest that it found, with the ceramic's lower half held and the film's outer layers rigid. There is no dipole correction. Each material's crystal and surface energy, and an insulator's band edges, were calculated once beforehand, and aren't among this design's timed runs.", "check_against_measurements": {"summary": "The work of adhesion was compared with published wetting, mostly read at second hand (Samsonov 1973, Passerone 2006 and 2007, and others). Nearly all is of liquid drops, whose works were divided by 0.78, the median ratio of the liquids' measured tensions to the calculated surface energies. On 18 pairs, changes were 1.21 J/m² off, against 1.36 for predicting none. All 18 were calculated to wet fully, though 13 were measured at over 90°, perhaps on oxidised faces. Each value is then twice the metal's surface energy, whatever the substrate. With one disputed pair, Cu on TiB₂, the method is no better than predicting no change. The height is unchecked. Those pairs are all on TiB₂, ZrB₂ and HfB₂, so the other borides are unchecked, as are films of Sb, Bi and compounds.", "properties": {"work of adhesion": {"bar": "missed, with an error in a change of 1.21 J/m² where at most 0.45 was allowed, and 55% of signs right where 80% were needed", "least_change_taken_as_resolved": "1.3 J/m²"}}}, "known_limit": "The work to part is the strained film's, while the metal's surface energy is the unstrained one. The contact angle, the cap on the work of adhesion and any interface energy therefore mix the two, and may be biased where the strain changes the film's area by over 5%, as it does in this cell. The size of that bias wasn't calculated.", "warnings": ["This face's ending names its highest atoms, or an ionic crystal's highest cation, which needn't make up its whole outer plane."], "work_of_adhesion_J_per_m2": 4.04, "work_to_part_J_per_m2": 4.11, "work_to_part_before_sides_relax_J_per_m2": 4.44, "work_to_part_by_PET_MAD_J_per_m2": 3.67, "given_back_as_sides_relax_J_per_m2": {"film": 0.17, "ceramic": 0.15}, "contact_angle_degrees": 0, "metal_surface_energy_J_per_m2": 2.02, "ceramic_surface_energy_mean_of_both_faces_J_per_m2": 3.58, "first_layer_above_highest_ceramic_atom_angstrom": 2.07, "first_layer_to_nearest_ceramic_atom": {"Cu–W": {"least_angstrom": 2.54, "mean_angstrom": 2.59, "film_atoms": 9, "film_atoms_near_the_least": 9, "near_means_within_angstrom": 0.35}, "Cu–B": {"least_angstrom": 3.19, "mean_angstrom": 3.56, "film_atoms": 9, "film_atoms_near_the_least": 1, "near_means_within_angstrom": 0.35}}, "in_the_top_angstrom_of_a_cell_of_the_bare_face": "4 W and 1 B", "area_angstrom2": 61.6, "film_principal_strains": [0.0392, 0.0392], "angle_as_laid_between_film_shortest_in_plane_bond_and_face_shortest_repeat_degrees": 45.0, "k_mesh": [3, 3, 1], "crystals": ["W₂B is indexed in I4/mcm, with a = 5.551 Å, c = 4.748 Å, as DFT relaxed it. It started from the Crystallography Open Database's entry 1511333, which PET-MAD relaxed first."], "structure_relaxed_by_PET_MAD": {"cell_angstrom": [[5.551, 5.551, 0.0], [-5.551, 5.551, 0.0], [0.0, 0.0, 26.223]], "elements": ["W", "W", "W", "W", "W", "W", "W", "W", "B", "B", "B", "B", "W", "W", "W", "W", "W", "W", "W", "W", "B", "B", "B", "B", "W", "W", "W", "W", "W", "W", "W", "W", "B", "B", "B", "B", "W", "W", "W", "W", "W", "W", "W", "W", "B", "B", "B", "B", "Cu", "Cu", "Cu", "Cu", "Cu", "Cu", "Cu", "Cu", "Cu", "Cu", "Cu", "Cu", "Cu", "Cu", "Cu", "Cu", "Cu", "Cu", "Cu", "Cu", "Cu", "Cu", "Cu", "Cu", "Cu", "Cu", "Cu", "Cu", "Cu", "Cu", "Cu", "Cu", "Cu", "Cu", "Cu", "Cu"], "positions_angstrom": [[-0.975, 3.974, 13.389], [-0.936, 9.072, 13.312], [0.984, 7.144, 13.38], [0.927, 2.048, 13.322], [-3.963, 4.563, 13.383], [2.029, 4.619, 13.315], [3.961, 6.527, 13.386], [-2.05, 6.483, 13.319], [-2.773, 2.773, 12.456], [-2.777, 8.327, 12.052], [-0.001, 11.098, 12.089], [-0.001, 5.555, 12.08], [1.87, 6.522, 11.0], [-3.722, 6.498, 10.97], [-1.869, 4.583, 11.005], [3.722, 4.605, 10.969], [-0.972, 1.868, 11.005], [-0.951, 7.382, 10.97], [0.969, 9.232, 10.999], [0.946, 3.721, 10.969], [0.0, -0.0, 9.823], [0.0, 5.551, 9.832], [-2.775, 2.775, 9.725], [2.775, 2.774, 9.828], [-0.943, 3.718, 8.586], [-0.943, 9.269, 8.586], [0.943, 7.384, 8.586], [0.943, 1.833, 8.586], [-3.718, 4.608, 8.586], [1.833, 4.608, 8.586], [3.718, 6.494, 8.586], [-1.833, 6.494, 8.586], [-2.776, 2.775, 7.439], [2.775, 2.775, 7.439], [0.0, 0.0, 7.448], [0.0, 5.551, 7.448], [1.818, 6.512, 6.24], [-3.732, 6.512, 6.24], [-1.818, 4.589, 6.24], [3.733, 4.589, 6.24], [-0.961, 1.819, 6.24], [-0.961, 7.369, 6.24], [0.961, 9.283, 6.24], [0.961, 3.732, 6.24], [-5.551, 5.55, 5.51], [0.0, 5.55, 5.51], [-2.775, 2.775, 5.5], [-2.775, 8.326, 5.5], [3.054, 10.208, 15.518], [4.654, 8.035, 15.514], [1.041, 11.824, 15.486], [0.881, 8.605, 15.516], [2.483, 6.433, 15.512], [-1.048, 10.369, 15.491], [4.82, 12.136, 15.486], [6.276, 10.047, 15.491], [2.775, 13.876, 15.301], [2.844, 12.059, 17.191], [4.654, 10.143, 17.294], [6.51, 8.247, 17.191], [0.95, 10.203, 17.294], [2.771, 8.319, 17.186], [4.596, 6.44, 17.295], [-0.966, 8.391, 17.191], [0.89, 6.498, 17.294], [2.7, 4.584, 17.193], [2.772, 10.172, 18.943], [4.623, 8.322, 18.943], [0.922, 12.022, 18.943], [0.922, 8.322, 18.943], [2.772, 6.471, 18.943], [-0.928, 10.172, 18.943], [4.623, 12.022, 18.943], [6.473, 10.172, 18.943], [2.772, 13.872, 18.943], [2.772, 12.022, 20.723], [4.623, 10.172, 20.723], [6.473, 8.322, 20.723], [0.922, 10.172, 20.723], [2.772, 8.322, 20.723], [4.623, 6.471, 20.723], [-0.928, 8.322, 20.723], [0.922, 6.471, 20.723], [2.772, 4.621, 20.723]]}, "structure_relaxed_by_DFT": {"cell_angstrom": [[5.551, 5.551, 0.0], [-5.551, 5.551, 0.0], [0.0, 0.0, 26.223]], "elements": ["W", "W", "W", "W", "W", "W", "W", "W", "B", "B", "B", "B", "W", "W", "W", "W", "W", "W", "W", "W", "B", "B", "B", "B", "W", "W", "W", "W", "W", "W", "W", "W", "B", "B", "B", "B", "W", "W", "W", "W", "W", "W", "W", "W", "B", "B", "B", "B", "Cu", "Cu", "Cu", "Cu", "Cu", "Cu", "Cu", "Cu", "Cu", "Cu", "Cu", "Cu", "Cu", "Cu", "Cu", "Cu", "Cu", "Cu", "Cu", "Cu", "Cu", "Cu", "Cu", "Cu", "Cu", "Cu", "Cu", "Cu", "Cu", "Cu", "Cu", "Cu", "Cu", "Cu", "Cu", "Cu"], "positions_angstrom": [[-0.937, 3.978, 13.362], [-0.909, 9.109, 13.252], [0.929, 7.114, 13.363], [0.909, 1.985, 13.253], [-3.981, 4.615, 13.36], [1.986, 4.641, 13.251], [3.983, 6.483, 13.363], [-1.989, 6.461, 13.254], [-2.779, 2.771, 12.472], [-2.777, 8.325, 12.059], [-0.001, 11.099, 12.013], [-0.001, 5.547, 12.015], [1.86, 6.527, 10.978], [-3.721, 6.5, 10.942], [-1.864, 4.569, 10.977], [3.718, 4.597, 10.941], [-0.98, 1.861, 10.976], [-0.952, 7.38, 10.942], [0.978, 9.238, 10.978], [0.95, 3.717, 10.94], [-0.001, -0.001, 9.857], [-0.001, 5.55, 9.856], [-2.776, 2.775, 9.728], [2.775, 2.774, 9.79], [-0.943, 3.718, 8.586], [-0.943, 9.269, 8.586], [0.943, 7.384, 8.586], [0.943, 1.833, 8.586], [-3.718, 4.608, 8.586], [1.833, 4.608, 8.586], [3.718, 6.494, 8.586], [-1.833, 6.494, 8.586], [-2.776, 2.775, 7.439], [2.775, 2.775, 7.439], [0.0, 0.0, 7.448], [0.0, 5.551, 7.448], [1.818, 6.512, 6.24], [-3.732, 6.512, 6.24], [-1.818, 4.589, 6.24], [3.733, 4.589, 6.24], [-0.961, 1.819, 6.24], [-0.961, 7.369, 6.24], [0.961, 9.283, 6.24], [0.961, 3.732, 6.24], [-5.551, 5.55, 5.51], [0.0, 5.55, 5.51], [-2.775, 2.775, 5.5], [-2.775, 8.326, 5.5], [3.07, 10.192, 15.468], [4.645, 8.03, 15.469], [1.03, 11.832, 15.453], [0.908, 8.62, 15.467], [2.48, 6.455, 15.468], [-1.029, 10.365, 15.452], [4.818, 12.128, 15.454], [6.284, 10.07, 15.452], [2.775, 13.875, 15.247], [2.842, 12.056, 17.146], [4.66, 10.145, 17.243], [6.509, 8.256, 17.146], [0.952, 10.208, 17.243], [2.774, 8.323, 17.152], [4.597, 6.438, 17.242], [-0.958, 8.39, 17.146], [0.89, 6.5, 17.243], [2.709, 4.589, 17.146], [2.775, 10.173, 18.88], [4.625, 8.323, 18.88], [0.925, 12.023, 18.88], [0.925, 8.323, 18.88], [2.775, 6.472, 18.88], [-0.926, 10.173, 18.88], [4.625, 12.023, 18.88], [6.475, 10.173, 18.88], [2.775, 13.873, 18.88], [2.775, 12.023, 20.661], [4.625, 10.173, 20.661], [6.475, 8.323, 20.661], [0.925, 10.173, 20.661], [2.775, 8.323, 20.661], [4.625, 6.472, 20.661], [-0.926, 8.323, 20.661], [0.925, 6.472, 20.661], [2.775, 4.622, 20.661]]}, "work_of_adhesion_is_capped": "The calculated work to part is larger than the metal's own work of cohesion, so the work of adhesion is the latter. The work to part is the interface's, and a margin of under about 0.1 J/m² doesn't settle which would break first.", "run_times": ["search of a film's placings with PET-MAD (84 atoms): 52 s on 16 vCPUs (AMD EPYC).", "r²SCAN+rVV10 relaxation of a slab, 5 runs (36 to 84 atoms): 41 to 252 s each on 16 vCPUs (AMD EPYC, Intel Xeon)."]}